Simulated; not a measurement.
{"material": "amorphous Ga₀.₉Hf₀.₁O₁.₁₃N₀.₂₈ on In₂AsP", "family": "amorphous insulators on silicon, germanium and other cubic channels", "design": {"channel": "In2AsP", "host": "Ga", "guest": "Hf", "share": 0.1, "nitrogen": 0.2}, "what": "one periodic stack of amorphous Ga₀.₉Hf₀.₁O₁.₁₃N₀.₂₈ and In₂AsP(001), with two interfaces", "formula": "Ga67Hf7In48As20N23O92P20", "method": "A stack is periodic, with two abrupt interfaces on In₂AsP(001), and has no native oxide, interlayer, hydrogen or fixed charge. Both of the channel's faces end in In. The insulator has just enough extra anions to take the electrons of the faces' cut bonds. The channel is an unstrained, ordered cell of eight atoms, and not a random alloy. The insulator was melted and quenched between the faces by the learned potential PET-MAD, with every mass set to 25 u, under restraints that keep the channel whole, its back bonds free of anions, the anions apart and the film unpolarised. Then r²SCAN relaxed it for up to about eight steps at one k-point, with the channel's inner planes held, and lined up the two sides by the potentials at their atoms. The insulator's edges are medians over 6 cells of the glass alone, which PET-MAD quenched and r²SCAN relaxed. They are from PBE0 with 1/ε∞ of exact exchange, in one snapshot of PET-MAD's zero-point and 300 K vibrations. The channel's edges are HSE06's at r²SCAN's lattice, with the valence edge raised as spin–orbit coupling raises r²SCAN's. The code is our DFT code, but for the channel's lattice and spin–orbit shift and the glass's ε∞, which are VASP's.", "check_against_measurements": {"summary": "This method failed its check, against internal photoemission from one group on 12 channels and photoemission from seven groups on silicon. Between channels, a change in the insulator's conduction edge over the channel's valence edge was 0.68 eV off (root mean square), where 0.5 was allowed and predicting no change gives 0.70. A change of insulator was 0.69 eV off for electrons, against 0.64, and 0.87 for holes, against 0.92. Without silica, both were about twice as far off as predicting no change. Against internal photoemission, the conduction edges of insulators other than silica lay 0.5 eV too low on silicon, on average, and 0.5 eV too high on germanium. Barriers for holes were 0.7 eV too high on average, and Al₂O₃'s and HfO₂'s on silicon 0.9 to 2.3 eV too high. Nine of the alloy channels weren't compared, SiGe among them. The channel's gap, which the barrier for electrons subtracts, is unchecked, as are the density, the permittivity and the bonds.", "properties": {}}, "caveats": ["The potential feels no long-range field, and it sets where the ions near the interface end up, and so the interface's dipole. Melting eight pairs again in r²SCAN moved their mean barriers by up to 0.7 eV, and the standard errors leave that out.", "A stack has a gap if r²SCAN gives it over 0.3 eV at its one k-point. The others are averaged in, and the mean is unsound if they are the majority.", "By our own rule, a cell is partly crystallised if its cations' strongest Bragg peak is over half a perfect crystal's. Glassy ones have 0.15 to 0.4 of it, and some lie between.", "The hybrid's gaps of these glasses can miss those of real films by about 2 eV either way. Silica's is 9.9 eV against a measured 8.9 (Afanas'ev and Stesmans, 2000)."], "this_stack": {"electron_barrier_ev": 1.389, "hole_barrier_ev": 1.794, "r2scan_gap_at_one_k_point_ev": 1.382}, "mean_of_all_stacks": {"electron_barrier_ev": 1.243, "hole_barrier_ev": 1.94, "percent_with_a_gap": 100.0}, "partly_crystallised": false, "strongest_bragg_peak_of_the_cations": 0.197, "mean_atom_of_the_channel_faces": {"bonds_to_insulator_anions": 2.312, "bonds_to_insulator_cations": 0.438, "bonds_along_the_face": 0.0, "share_with_under_four_bonds": 0.062}, "largest_force_left_ev_angstrom": 0.109, "quench_ps": 14.4, "structure_from_learned_potential": {"lattice_angstrom": [[12.012, 0.0, 0.0], [0.0, 12.012, 0.0], [0.0, 0.0, 34.169]], "sites_fractional": [["In", 0.9775, 0.9788, 0.4416], ["In", 0.2565, 0.3002, 0.4426], ["In", 0.0224, 0.5597, 0.45], ["In", 0.2484, 0.7581, 0.4308], ["In", 0.5174, 0.0079, 0.4194], ["In", 0.7392, 0.2428, 0.4367], ["In", 0.5266, 0.5031, 0.4451], ["In", 0.7877, 0.7345, 0.4545], ["P", 0.1186, 0.3981, 0.3991], ["As", 0.362, 0.1429, 0.3969], ["P", 0.1169, 0.8798, 0.3934], ["As", 0.3952, 0.6301, 0.3974], ["P", 0.6275, 0.3791, 0.3957], ["As", 0.8814, 0.1279, 0.3962], ["P", 0.6455, 0.8621, 0.3955], ["As", 0.8817, 0.6299, 0.3957], ["In", 0.0128, 0.2589, 0.3537], ["In", 0.2445, 0.005, 0.3519], ["In", 0.0055, 0.7506, 0.3496], ["In", 0.2523, 0.5059, 0.3537], ["In", 0.5032, 0.2528, 0.3514], ["In", 0.7496, 0.0018, 0.3518], ["In", 0.5132, 0.7559, 0.351], ["In", 0.7503, 0.5037, 0.3519], ["P", 0.125, 0.125, 0.3076], ["As", 0.375, 0.375, 0.3076], ["P", 0.125, 0.625, 0.3076], ["As", 0.375, 0.875, 0.3076], ["P", 0.625, 0.125, 0.3076], ["As", 0.875, 0.375, 0.3076], ["P", 0.625, 0.625, 0.3076], ["As", 0.875, 0.875, 0.3076], ["In", 0.004, 0.0, 0.2636], ["In", 0.246, 0.25, 0.2636], ["In", 0.004, 0.5, 0.2636], ["In", 0.246, 0.75, 0.2636], ["In", 0.504, 0.0, 0.2636], ["In", 0.746, 0.25, 0.2636], ["In", 0.504, 0.5, 0.2636], ["In", 0.746, 0.75, 0.2636], ["P", 0.125, 0.375, 0.2197], ["As", 0.375, 0.125, 0.2197], ["P", 0.125, 0.875, 0.2197], ["As", 0.375, 0.625, 0.2197], ["P", 0.625, 0.375, 0.2197], ["As", 0.875, 0.125, 0.2197], ["P", 0.625, 0.875, 0.2197], ["As", 0.875, 0.625, 0.2197], ["In", 0.004, 0.25, 0.1758], ["In", 0.246, 0.0, 0.1758], ["In", 0.004, 0.75, 0.1758], ["In", 0.246, 0.5, 0.1758], ["In", 0.504, 0.25, 0.1758], ["In", 0.746, 0.0, 0.1758], ["In", 0.504, 0.75, 0.1758], ["In", 0.746, 0.5, 0.1758], ["P", 0.125, 0.125, 0.1318], ["As", 0.375, 0.375, 0.1318], ["P", 0.125, 0.625, 0.1318], ["As", 0.375, 0.875, 0.1318], ["P", 0.625, 0.125, 0.1318], ["As", 0.875, 0.375, 0.1318], ["P", 0.625, 0.625, 0.1318], ["As", 0.875, 0.875, 0.1318], ["In", 0.9991, 0.0067, 0.0851], ["In", 0.2439, 0.2545, 0.0881], ["In", 0.0067, 0.4952, 0.0866], ["In", 0.2367, 0.7611, 0.0907], ["In", 0.5073, 0.0001, 0.0876], ["In", 0.7524, 0.2439, 0.0854], ["In", 0.5031, 0.4985, 0.0864], ["In", 0.7481, 0.7482, 0.0867], ["P", 0.1286, 0.3755, 0.0406], ["As", 0.3884, 0.1417, 0.0469], ["P", 0.1319, 0.8852, 0.0421], ["As", 0.3737, 0.6456, 0.0513], ["P", 0.6208, 0.3604, 0.0424], ["As", 0.8837, 0.1316, 0.0335], ["P", 0.6248, 0.872, 0.0422], ["As", 0.8895, 0.6293, 0.0403], ["In", 0.05, 0.2351, 0.9891], ["In", 0.2736, 0.0075, 0.0043], ["In", 0.0288, 0.7528, 0.9965], ["In", 0.244, 0.5319, 0.0057], ["In", 0.4666, 0.2804, 0.9904], ["In", 0.7529, 0.9813, 0.9977], ["In", 0.4889, 0.7574, 0.9986], ["In", 0.7361, 0.5054, 0.0096], ["O", 0.15, 0.6385, 0.9706], ["O", 0.8754, 0.873, 0.9774], ["O", 0.5319, 0.6525, 0.8252], ["Hf", 0.4043, 0.5425, 0.8129], ["Ga", 0.9159, 0.865, 0.9264], ["O", 0.1015, 0.1394, 0.5622], ["O", 0.133, 0.3743, 0.8489], ["O", 0.8221, 0.412, 0.7358], ["Ga", 0.1092, 0.3507, 0.5286], ["O", 0.8734, 0.6828, 0.571], ["Ga", 0.7224, 0.0211, 0.8974], ["O", 0.6091, 0.6022, 0.988], ["N", 0.0171, 0.2987, 0.9342], ["O", 0.8294, 0.0118, 0.807], ["Ga", 0.109, 0.8311, 0.6731], ["Ga", 0.2952, 0.5324, 0.5827], ["Ga", 0.3969, 0.4164, 0.8972], ["Ga", 0.3674, 0.9206, 0.5105], ["Ga", 0.5753, 0.8252, 0.6531], ["Ga", 0.3071, 0.8952, 0.872], ["Ga", 0.1297, 0.0428, 0.5195], ["Ga", 0.3311, 0.1922, 0.5325], ["Ga", 0.5662, 0.0888, 0.4992], ["O", 0.6161, 0.6826, 0.5561], ["Ga", 0.4109, 0.6881, 0.9068], ["O", 0.2501, 0.1649, 0.8763], ["O", 0.7562, 0.3284, 0.9391], ["Ga", 0.9983, 0.0648, 0.6854], ["Ga", 0.5592, 0.2036, 0.7484], ["Ga", 0.0972, 0.8284, 0.8282], ["Ga", 0.8787, 0.2883, 0.9107], ["Ga", 0.0183, 0.605, 0.6872], ["Ga", 0.1037, 0.5612, 0.8437], ["O", 0.2464, 0.4283, 0.5466], ["N", 0.9558, 0.225, 0.6936], ["Ga", 0.2703, 0.2835, 0.8426], ["O", 0.49, 0.8181, 0.7455], ["Ga", 0.8485, 0.2215, 0.6506], ["Ga", 0.7961, 0.9861, 0.5168], ["O", 0.4095, 0.6416, 0.9581], ["N", 0.3496, 0.6269, 0.538], ["Hf", 0.185, 0.1602, 0.6139], ["O", 0.7551, 0.4941, 0.5552], ["O", 0.4382, 0.5128, 0.5984], ["Ga", 0.5677, 0.9411, 0.5697], ["Ga", 0.1172, 0.3859, 0.9071], ["O", 0.9558, 0.8341, 0.8073], ["Ga", 0.8895, 0.5445, 0.7631], ["N", 0.6888, 0.2723, 0.5692], ["N", 0.0635, 0.9363, 0.7103], ["Ga", 0.1712, 0.6316, 0.7701], ["O", 0.0358, 0.9412, 0.5467], ["O", 0.8237, 0.8785, 0.557], ["Ga", 0.2208, 0.6949, 0.516], ["Ga", 0.902, 0.2853, 0.7473], ["Ga", 0.4827, 0.0093, 0.9438], ["O", 0.6184, 0.9703, 0.8596], ["Ga", 0.6442, 0.5649, 0.5224], ["O", 0.3639, 0.6622, 0.7671], ["O", 0.1661, 0.6455, 0.4679], ["O", 0.3452, 0.3929, 0.673], ["O", 0.015, 0.1625, 0.8449], ["N", 0.8541, 0.2653, 0.8011], ["O", 0.1044, 0.0574, 0.4691], ["N", 0.18, 0.9448, 0.8483], ["Hf", 0.923, 0.9521, 0.761], ["Ga", 0.7827, 0.3867, 0.8312], ["O", 0.8597, 0.0392, 0.7132], ["Ga", 0.6115, 0.2792, 0.6685], ["Ga", 0.6324, 0.322, 0.9091], ["Ga", 0.5342, 0.2892, 0.8348], ["O", 0.4014, 0.21, 0.7396], ["O", 0.2578, 0.8192, 0.6739], ["Ga", 0.3755, 0.4782, 0.5138], ["O", 0.39, 0.4361, 0.9985], ["Ga", 0.3467, 0.1146, 0.7791], ["Ga", 0.1393, 0.0835, 0.8289], ["O", 0.1034, 0.2962, 0.6279], ["O", 0.2688, 0.8246, 0.4896], ["O", 0.1618, 0.5896, 0.7175], ["O", 0.477, 0.9409, 0.6703], ["O", 0.8429, 0.3687, 0.6292], ["O", 0.7068, 0.7766, 0.8306], ["Ga", 0.4774, 0.9621, 0.726], ["Ga", 0.7415, 0.7595, 0.5777], ["Ga", 0.7143, 0.4016, 0.5996], ["Ga", 0.6014, 0.3159, 0.5243], ["N", 0.6593, 0.034, 0.5388], ["Ga", 0.6768, 0.6409, 0.8066], ["O", 0.184, 0.7933, 0.7783], ["O", 0.2323, 0.6254, 0.6183], ["Ga", 0.2743, 0.1864, 0.9282], ["O", 0.2942, 0.1126, 0.6572], ["Ga", 0.1431, 0.6888, 0.9149], ["O", 0.2865, 0.0411, 0.5278], ["Ga", 0.3331, 0.7046, 0.653], ["O", 0.6709, 0.6678, 0.7523], ["Ga", 0.1777, 0.9435, 0.7482], ["O", 0.1865, 0.1272, 0.9683], ["Ga", 0.3623, 0.8202, 0.7809], ["O", 0.5588, 0.1993, 0.8806], ["O", 0.2785, 0.7682, 0.9029], ["O", 0.8876, 0.1088, 0.5282], ["Ga", 0.5008, 0.0673, 0.8594], ["O", 0.6103, 0.6992, 0.6827], ["O", 0.4731, 0.9788, 0.479], ["O", 0.1025, 0.7211, 0.5509], ["O", 0.8535, 0.1282, 0.6036], ["O", 0.2153, 0.2566, 0.5015], ["O", 0.646, 0.8512, 0.6047], ["Ga", 0.4956, 0.5155, 0.9685], ["N", 0.4002, 0.3725, 0.842], ["O", 0.076, 0.0209, 0.7803], ["Ga", 0.6669, 0.4222, 0.7592], ["N", 0.4056, 0.5946, 0.6854], ["O", 0.0331, 0.4641, 0.6636], ["Ga", 0.9706, 0.0594, 0.578], ["O", 0.9054, 0.3786, 0.8654], ["N", 0.8676, 0.8871, 0.4798], ["O", 0.6074, 0.415, 0.6401], ["Hf", 0.511, 0.6541, 0.7317], ["O", 0.6575, 0.6201, 0.472], ["Hf", 0.764, 0.7438, 0.7122], ["O", 0.0309, 0.57, 0.7932], ["O", 0.0504, 0.0523, 0.6326], ["Ga", 0.9903, 0.3987, 0.6099], ["N", 0.5952, 0.0619, 0.7322], ["O", 0.4096, 0.9945, 0.8951], ["O", 0.6507, 0.3833, 0.8592], ["Hf", 0.9201, 0.5301, 0.5393], ["O", 0.4102, 0.9137, 0.9773], ["Ga", 0.8375, 0.2528, 0.54], ["N", 0.3323, 0.971, 0.7557], ["O", 0.7093, 0.8864, 0.6785], ["O", 0.0366, 0.4584, 0.4986], ["N", 0.7644, 0.5142, 0.7989], ["N", 0.2263, 0.1976, 0.7987], ["Ga", 0.2967, 0.5023, 0.711], ["O", 0.4754, 0.2138, 0.6616], ["N", 0.8367, 0.9187, 0.8874], ["O", 0.2669, 0.3492, 0.9215], ["O", 0.083, 0.7094, 0.8615], ["O", 0.0431, 0.793, 0.9362], ["Ga", 0.0858, 0.6681, 0.604], ["O", 0.4514, 0.7504, 0.6213], ["N", 0.0238, 0.7242, 0.6491], ["O", 0.3129, 0.2128, 0.5838], ["N", 0.9147, 0.6505, 0.4949], ["O", 0.4795, 0.2119, 0.5146], ["O", 0.4521, 0.8574, 0.5501], ["O", 0.2383, 0.5846, 0.8176], ["Hf", 0.9502, 0.7931, 0.53], ["O", 0.2869, 0.4361, 0.7599], ["N", 0.9609, 0.3467, 0.5555], ["Ga", 0.683, 0.1324, 0.5968], ["Ga", 0.073, 0.3265, 0.6818], ["O", 0.7407, 0.293, 0.4953], ["O", 0.532, 0.0633, 0.6006], ["N", 0.8982, 0.6374, 0.7191], ["O", 0.0422, 0.3375, 0.7693], ["O", 0.5302, 0.7768, 0.902], ["O", 0.1925, 0.2699, 0.7088], ["Ga", 0.4621, 0.4811, 0.6495], ["O", 0.6419, 0.0201, 0.9455], ["O", 0.4148, 0.8508, 0.8316], ["O", 0.1188, 0.5373, 0.898], ["Ga", 0.1939, 0.3117, 0.7618], ["O", 0.6273, 0.1164, 0.451], ["Ga", 0.5632, 0.8116, 0.8519], ["O", 0.8001, 0.1573, 0.8841], ["Ga", 0.8279, 0.8712, 0.8357], ["Ga", 0.3431, 0.2441, 0.69], ["Ga", 0.4426, 0.0723, 0.6442], ["O", 0.6098, 0.3282, 0.7181], ["Ga", 0.7093, 0.0337, 0.6962], ["O", 0.8035, 0.8484, 0.7517], ["Ga", 0.462, 0.7053, 0.5694], ["O", 0.3897, 0.5616, 0.8775], ["O", 0.4651, 0.1352, 0.8136], ["Ga", 0.0039, 0.3099, 0.8248], ["N", 0.5366, 0.4543, 0.5111], ["O", 0.0308, 0.5329, 0.5853], ["Ga", 0.8618, 0.1379, 0.8342], ["O", 0.5255, 0.5076, 0.7647], ["N", 0.7044, 0.159, 0.6551], ["N", 0.5107, 0.3889, 0.9351], ["O", 0.415, 0.1514, 0.9508], ["O", 0.6132, 0.2933, 0.7888], ["O", 0.3594, 0.4307, 0.4629]]}, "structure_after_r2scan": {"lattice_angstrom": [[12.012, 0.0, 0.0], [0.0, 12.012, 0.0], [0.0, 0.0, 34.169]], "sites_fractional": [["In", 0.9676, 0.9658, 0.4427], ["In", 0.2507, 0.2865, 0.4433], ["In", 0.0161, 0.5437, 0.4506], ["In", 0.2398, 0.7468, 0.4319], ["In", 0.5121, 0.9981, 0.4203], ["In", 0.7311, 0.2307, 0.4376], ["In", 0.5184, 0.4894, 0.4463], ["In", 0.7823, 0.7164, 0.4567], ["P", 0.1158, 0.389, 0.3993], ["As", 0.3592, 0.1346, 0.3974], ["P", 0.1115, 0.8721, 0.3942], ["As", 0.3918, 0.6242, 0.3989], ["P", 0.6236, 0.3714, 0.3962], ["As", 0.8778, 0.1206, 0.3974], ["P", 0.6426, 0.8557, 0.3962], ["As", 0.8777, 0.6209, 0.3963], ["In", 0.0078, 0.2534, 0.3539], ["In", 0.2396, 0.9991, 0.3522], ["In", 0.9995, 0.7444, 0.3501], ["In", 0.2489, 0.5016, 0.3545], ["In", 0.4989, 0.2478, 0.3517], ["In", 0.7452, 0.9973, 0.3523], ["In", 0.5088, 0.7515, 0.3516], ["In", 0.7455, 0.4991, 0.3523], ["P", 0.125, 0.125, 0.3076], ["As", 0.375, 0.375, 0.3076], ["P", 0.125, 0.625, 0.3076], ["As", 0.375, 0.875, 0.3076], ["P", 0.625, 0.125, 0.3076], ["As", 0.875, 0.375, 0.3076], ["P", 0.625, 0.625, 0.3076], ["As", 0.875, 0.875, 0.3076], ["In", 0.004, 0.0, 0.2636], ["In", 0.246, 0.25, 0.2636], ["In", 0.004, 0.5, 0.2636], ["In", 0.246, 0.75, 0.2636], ["In", 0.504, 0.0, 0.2636], ["In", 0.746, 0.25, 0.2636], ["In", 0.504, 0.5, 0.2636], ["In", 0.746, 0.75, 0.2636], ["P", 0.125, 0.375, 0.2197], ["As", 0.375, 0.125, 0.2197], ["P", 0.125, 0.875, 0.2197], ["As", 0.375, 0.625, 0.2197], ["P", 0.625, 0.375, 0.2197], ["As", 0.875, 0.125, 0.2197], ["P", 0.625, 0.875, 0.2197], ["As", 0.875, 0.625, 0.2197], ["In", 0.004, 0.25, 0.1758], ["In", 0.246, 0.0, 0.1758], ["In", 0.004, 0.75, 0.1758], ["In", 0.246, 0.5, 0.1758], ["In", 0.504, 0.25, 0.1758], ["In", 0.746, 0.0, 0.1758], ["In", 0.504, 0.75, 0.1758], ["In", 0.746, 0.5, 0.1758], ["P", 0.125, 0.125, 0.1318], ["As", 0.375, 0.375, 0.1318], ["P", 0.125, 0.625, 0.1318], ["As", 0.375, 0.875, 0.1318], ["P", 0.625, 0.125, 0.1318], ["As", 0.875, 0.375, 0.1318], ["P", 0.625, 0.625, 0.1318], ["As", 0.875, 0.875, 0.1318], ["In", 0.9977, 0.0058, 0.085], ["In", 0.2429, 0.2543, 0.0875], ["In", 0.0062, 0.4945, 0.0865], ["In", 0.2373, 0.7596, 0.0905], ["In", 0.5089, 0.9967, 0.0879], ["In", 0.7519, 0.2443, 0.0854], ["In", 0.5032, 0.4969, 0.087], ["In", 0.7471, 0.7491, 0.0869], ["P", 0.123, 0.3709, 0.04], ["As", 0.3877, 0.1367, 0.0478], ["P", 0.1282, 0.881, 0.0423], ["As", 0.3708, 0.6387, 0.0516], ["P", 0.6155, 0.3564, 0.0426], ["As", 0.8764, 0.1254, 0.0343], ["P", 0.6175, 0.8633, 0.0419], ["As", 0.8864, 0.6291, 0.0411], ["In", 0.0394, 0.225, 0.9903], ["In", 0.2712, 0.0018, 0.0055], ["In", 0.0267, 0.747, 0.9967], ["In", 0.2432, 0.524, 0.005], ["In", 0.4604, 0.2686, 0.9899], ["In", 0.7453, 0.974, 0.998], ["In", 0.4825, 0.7438, 0.997], ["In", 0.7292, 0.5075, 0.0127], ["O", 0.1429, 0.6285, 0.9712], ["O", 0.871, 0.8719, 0.9777], ["O", 0.5176, 0.6319, 0.8261], ["Hf", 0.3886, 0.5213, 0.8133], ["Ga", 0.902, 0.8497, 0.9268], ["O", 0.0912, 0.1206, 0.5632], ["O", 0.1197, 0.3547, 0.85], ["O", 0.8094, 0.3907, 0.7361], ["Ga", 0.0999, 0.3335, 0.5287], ["O", 0.8629, 0.6634, 0.5716], ["Ga", 0.709, 0.0009, 0.897], ["O", 0.5996, 0.5933, 0.9872], ["N", 0.0041, 0.2799, 0.9346], ["O", 0.8168, 0.9905, 0.8071], ["Ga", 0.0947, 0.8102, 0.6734], ["Ga", 0.2854, 0.5138, 0.5833], ["Ga", 0.3843, 0.3978, 0.8976], ["Ga", 0.3594, 0.9049, 0.5112], ["Ga", 0.5623, 0.8041, 0.6539], ["Ga", 0.2933, 0.8771, 0.8727], ["Ga", 0.1212, 0.0235, 0.5211], ["Ga", 0.3208, 0.1758, 0.5337], ["Ga", 0.5575, 0.0722, 0.5009], ["O", 0.6049, 0.6627, 0.5576], ["Ga", 0.3955, 0.6689, 0.907], ["O", 0.2386, 0.1477, 0.8782], ["O", 0.7427, 0.2993, 0.9393], ["Ga", 0.9856, 0.0428, 0.6861], ["Ga", 0.5454, 0.1832, 0.7485], ["Ga", 0.085, 0.8086, 0.8288], ["Ga", 0.866, 0.2657, 0.9107], ["Ga", 0.0051, 0.5836, 0.688], ["Ga", 0.0893, 0.5401, 0.8448], ["O", 0.2363, 0.4109, 0.5468], ["N", 0.9432, 0.2026, 0.6946], ["Ga", 0.2568, 0.2628, 0.8433], ["O", 0.4775, 0.7976, 0.7466], ["Ga", 0.8363, 0.2, 0.6515], ["Ga", 0.7865, 0.9683, 0.5181], ["O", 0.397, 0.6227, 0.9585], ["N", 0.3392, 0.6092, 0.5392], ["Hf", 0.1738, 0.14, 0.615], ["O", 0.7449, 0.4748, 0.5564], ["O", 0.4268, 0.4903, 0.5994], ["Ga", 0.5582, 0.9218, 0.5709], ["Ga", 0.1047, 0.3668, 0.9076], ["O", 0.9435, 0.813, 0.8081], ["Ga", 0.8746, 0.5223, 0.7636], ["N", 0.6795, 0.2529, 0.57], ["N", 0.0496, 0.914, 0.7109], ["Ga", 0.1535, 0.6104, 0.7711], ["O", 0.0254, 0.9224, 0.5482], ["O", 0.812, 0.8589, 0.5577], ["Ga", 0.2115, 0.6784, 0.5167], ["Ga", 0.8898, 0.2644, 0.7477], ["Ga", 0.4725, 0.9944, 0.944], ["O", 0.6033, 0.9484, 0.8601], ["Ga", 0.6336, 0.5457, 0.5239], ["O", 0.3509, 0.6421, 0.7683], ["O", 0.1594, 0.6307, 0.4682], ["O", 0.3332, 0.3718, 0.6743], ["O", 0.0018, 0.1423, 0.8453], ["N", 0.841, 0.2441, 0.8013], ["O", 0.0949, 0.0409, 0.4709], ["N", 0.1655, 0.926, 0.8495], ["Hf", 0.9095, 0.9297, 0.7613], ["Ga", 0.7688, 0.3644, 0.8313], ["O", 0.8462, 0.016, 0.7134], ["Ga", 0.5986, 0.2588, 0.6688], ["Ga", 0.6201, 0.2994, 0.9092], ["Ga", 0.5198, 0.2674, 0.8352], ["O", 0.3875, 0.1881, 0.7403], ["O", 0.2435, 0.7965, 0.6752], ["Ga", 0.3654, 0.4623, 0.5143], ["O", 0.3866, 0.4236, 0.0], ["Ga", 0.3331, 0.0934, 0.7798], ["Ga", 0.1247, 0.0628, 0.8287], ["O", 0.091, 0.2747, 0.6291], ["O", 0.2591, 0.8096, 0.491], ["O", 0.1477, 0.5666, 0.7188], ["O", 0.4635, 0.9193, 0.6712], ["O", 0.8324, 0.3465, 0.6297], ["O", 0.6934, 0.754, 0.8315], ["Ga", 0.4635, 0.941, 0.7268], ["Ga", 0.7305, 0.7404, 0.5781], ["Ga", 0.7038, 0.3813, 0.6008], ["Ga", 0.5917, 0.2986, 0.5255], ["N", 0.6497, 0.0162, 0.5406], ["Ga", 0.6621, 0.6183, 0.8076], ["O", 0.1691, 0.7719, 0.779], ["O", 0.2207, 0.6047, 0.6192], ["Ga", 0.2628, 0.1723, 0.9296], ["O", 0.2817, 0.0909, 0.6583], ["Ga", 0.1291, 0.6707, 0.9152], ["O", 0.278, 0.0239, 0.5292], ["Ga", 0.3207, 0.6835, 0.6539], ["O", 0.6579, 0.6461, 0.7532], ["Ga", 0.1642, 0.9209, 0.7488], ["O", 0.1771, 0.1181, 0.9709], ["Ga", 0.3496, 0.7995, 0.7819], ["O", 0.544, 0.1779, 0.8814], ["O", 0.2647, 0.7508, 0.9039], ["O", 0.8769, 0.0912, 0.5293], ["Ga", 0.4864, 0.0459, 0.8599], ["O", 0.5965, 0.6778, 0.6835], ["O", 0.4651, 0.9631, 0.4795], ["O", 0.0929, 0.7024, 0.5519], ["O", 0.8427, 0.1058, 0.6052], ["O", 0.2075, 0.2403, 0.5019], ["O", 0.6351, 0.8306, 0.6058], ["Ga", 0.4893, 0.5005, 0.968], ["N", 0.3869, 0.3516, 0.8429], ["O", 0.0624, 0.0, 0.7806], ["Ga", 0.6526, 0.4008, 0.7597], ["N", 0.3922, 0.5739, 0.6866], ["O", 0.0191, 0.4425, 0.6649], ["Ga", 0.9604, 0.0412, 0.5791], ["O", 0.8915, 0.3575, 0.8656], ["N", 0.8591, 0.8709, 0.481], ["O", 0.5955, 0.3945, 0.6409], ["Hf", 0.4975, 0.6337, 0.7327], ["O", 0.6504, 0.6034, 0.4739], ["Hf", 0.75, 0.7227, 0.7132], ["O", 0.0149, 0.548, 0.7944], ["O", 0.04, 0.0307, 0.6335], ["Ga", 0.9797, 0.3781, 0.6108], ["N", 0.5816, 0.0409, 0.7329], ["O", 0.3958, 0.9757, 0.8964], ["O", 0.6376, 0.3609, 0.8595], ["Hf", 0.9098, 0.5102, 0.5402], ["O", 0.4033, 0.9012, 0.9791], ["Ga", 0.8272, 0.2357, 0.5404], ["N", 0.3187, 0.9492, 0.7568], ["O", 0.695, 0.8654, 0.6798], ["O", 0.0261, 0.4393, 0.4987], ["N", 0.7492, 0.4916, 0.7992], ["N", 0.2129, 0.1766, 0.7995], ["Ga", 0.2837, 0.4812, 0.7121], ["O", 0.4632, 0.1917, 0.6631], ["N", 0.8214, 0.8968, 0.8872], ["O", 0.2551, 0.3343, 0.9234], ["O", 0.0712, 0.6894, 0.8618], ["O", 0.0268, 0.7736, 0.9359], ["Ga", 0.0748, 0.6472, 0.6047], ["O", 0.4383, 0.7303, 0.622], ["N", 0.0105, 0.702, 0.6497], ["O", 0.3013, 0.1945, 0.5851], ["N", 0.9088, 0.6323, 0.4958], ["O", 0.4701, 0.1943, 0.5166], ["O", 0.4424, 0.8398, 0.5508], ["O", 0.2226, 0.5626, 0.818], ["Hf", 0.941, 0.7747, 0.5313], ["O", 0.2757, 0.4149, 0.7611], ["N", 0.9518, 0.3274, 0.5561], ["Ga", 0.6724, 0.1128, 0.5972], ["Ga", 0.0598, 0.3048, 0.6828], ["O", 0.7314, 0.2793, 0.4963], ["O", 0.5212, 0.0424, 0.6021], ["N", 0.886, 0.618, 0.7203], ["O", 0.0299, 0.3164, 0.7702], ["O", 0.5173, 0.7551, 0.9032], ["O", 0.1798, 0.2495, 0.7098], ["Ga", 0.449, 0.4604, 0.6505], ["O", 0.6307, 0.004, 0.9455], ["O", 0.4011, 0.8308, 0.8328], ["O", 0.1026, 0.5185, 0.8995], ["Ga", 0.1815, 0.2914, 0.7627], ["O", 0.6196, 0.1046, 0.4531], ["Ga", 0.5499, 0.7896, 0.8528], ["O", 0.7878, 0.1353, 0.8837], ["Ga", 0.8141, 0.8493, 0.8356], ["Ga", 0.3299, 0.2231, 0.6906], ["Ga", 0.4307, 0.0513, 0.6453], ["O", 0.5963, 0.3075, 0.7186], ["Ga", 0.6954, 0.0134, 0.6965], ["O", 0.7904, 0.8253, 0.7532], ["Ga", 0.4508, 0.6883, 0.5699], ["O", 0.3737, 0.5424, 0.8779], ["O", 0.4504, 0.1145, 0.8145], ["Ga", 0.9905, 0.2895, 0.8253], ["N", 0.5259, 0.4365, 0.5121], ["O", 0.0199, 0.5126, 0.5862], ["Ga", 0.849, 0.1166, 0.8339], ["O", 0.5114, 0.487, 0.7656], ["N", 0.6919, 0.139, 0.6558], ["N", 0.501, 0.3727, 0.9351], ["O", 0.4023, 0.1345, 0.9528], ["O", 0.5988, 0.2718, 0.7893], ["O", 0.3498, 0.42, 0.4629]]}, "definitions": "The barrier for holes is the channel's valence edge less the insulator's, and that for electrons is the insulator's conduction edge less the channel's. By our own rule, the glass's valence edge passes over one filled level for every 20 anions, which in oxides usually puts it 0.2 to 0.7 eV under the highest, and with nitrogen can put it further. Its conduction edge passes over up to as many empty levels that are spread over fewer than ten atoms.", "run_times": ["r²SCAN and HSE06 on the channel's crystal in our DFT code (8 atoms): 118 s on 16 vCPUs (AMD EPYC).", "melt, quench and vibrations of the glass with PET-MAD, 6 runs (123 atoms): 2,699 to 3,093 s each on 4 vCPUs (AMD EPYC).", "r²SCAN relaxation of the glass in our DFT code, 6 runs (123 atoms): 178 to 800 s each on 16 vCPUs (AMD EPYC, Intel Xeon).", "levels of the glass in our DFT code, once with HSE06 and twice with dielectric-dependent PBE0, 6 runs (123 atoms): 485 to 1,873 s each on 16 vCPUs (AMD EPYC, Intel Xeon).", "melt and quench of the insulator on the channel with PET-MAD, 10 runs (277 atoms): 645 to 2,672 s each on 16 vCPUs (AMD EPYC, Intel Xeon).", "r²SCAN relaxation of the stack in our DFT code, 10 runs (277 atoms): 356 to 872 s each on 16 vCPUs (Intel Xeon)."]}